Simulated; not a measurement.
{"formula": "Li8N2Se", "space_group": "I4_1md", "property": "point defect", "of": {"defect": "interstitial Li"}, "method": {"name": "HSE06 supercell at one k-point, with the atoms held where r²SCAN left them after a search in PBEsol, and corrected for its size", "program": "VASP 6.6.1, with our DFT code for the band gap and the permittivities, and pydefect 0.10.1 for the correction"}, "notes": ["Charges from +1 to −1 were calculated, in a supercell of 88 atoms whose images lie 9.9 Å apart. There, at one mean-value k-point, away from Γ, VASP relaxed six defect structures with PBEsol, and then, with r²SCAN, the best at each charge that the defect held. A relaxation stops, often at its first step in the second functional, once it is predicted to gain under 4 meV more in the first or 8 meV in the second, and that gain is counted. One that runs out of steps may have up to 50 meV left. The size correction (after Kumagai and Oba) uses a static permittivity of 18.5 to 18.6 by axis.", "Only its likeliest places were calculated, so a lower one may have been missed. Only the nearest neighbours are listed, so longer bonds may be left out.", "The remaining notes are on the crystal's structure and ground state.", "The gap in r²SCAN is typically 20 to 30% too narrow, by our tests."], "caution": "Some of these results are doubtful; see the notes after them.", "values": {"host_band_gap_eV": 3.0, "stable_charges": [1, 0], "transition_levels": [{"charges": "+1/0", "above_valence_band_eV": 2.99, "below_conduction_band_eV": 0.01, "kind": "shallow donor"}]}, "structure": {"cell": {"a": 7.02, "c": 9.897}, "sites": [["Li", "4a", 0, 0, 0], ["Li", "4a", 0, 0, 0.4229], ["Li", "8b", 0, 0.1533, 0.1935], ["Li", "16c", 0.1881, 0.2353, 0.5584], ["N", "8b", 0, 0.2685, 0.3841], ["Se", "4a", 0, 0, 0.7349]], "relaxed_in": "r²SCAN", "starting_structure": "a calculated one from the Materials Project"}, "ground_state": {"method": "r²SCAN", "program": "our DFT code", "energy_above_hull_meV_per_atom": 0, "magnetic_order": "none"}, "notes_on_the_results": {"notes": ["VASP then ran HSE06 on two of the defect's structures and on the perfect cell, with the atoms held. Those are the states that were stable in r²SCAN or might become so, and the hybrid hasn't tested any other charge. The valence-band top is the perfect cell's highest level, moved by r²SCAN's step from its k-point to the true top, and the gap of 3.0 eV is HSE06's by our DFT code.", "As the Fermi level rises through the gap, the defect's charge goes from +1 to 0. (+1/0) is shallow: no deeper state of its electron was found, and a hydrogen-like model with a calculated band mass of 0.36 free-electron masses binds it by roughly 0.014 eV. No negative state was found to be stable in the gap.", "Counting from the valence-band top, the study from r²SCAN's energies, in the same gap, has (+1/0) shallow, about 0.014 eV from the conduction-band bottom by a hydrogen-like model.", "At a charge of +1, it has 2 Li at 2.05 to 2.09 Å, 2 N at 2.25 Å and 1 Se at 2.50 Å, and one Li atom has moved 1.0 Å away from it.", "In HSE06 some of the charge is in a band at a charge of 0, so that state is left out.", "These further numbers aren't settled. A state at a charge of 0 isn't counted, since some of the charge is in a band. If it is counted, then by HSE06's own states, at +1 and 0, (+1/0) lies 0.30 eV inside the conduction band. The energy of so spread an electron depends on the cell. At its one k-point, the perfect crystal's lowest empty level lies 0.59 eV above the conduction-band bottom, and the electron gains up to 0.13 eV by exchange with itself.", "A shallow level's depth isn't the hybrid's own, since the model takes its mass and permittivity from the study in r²SCAN. HSE06 often makes so wide a gap too narrow, by a few tenths of an eV or, in the widest, by over 2 eV, so levels may lie further from one edge or both than is given, and one just inside the true gap may be missed."], "on_the_method": {"known_error": "This sort of defect wasn't checked systematically, but donors' levels deeper than 0.1 eV were 0.3 eV from measured ones on average, and anion vacancies' 0.5 eV."}}, "run_times": {"this_property": ["Our DFT code, r²SCAN single point (22 atoms, 75 k-points): 10 s on 4 vCPUs (Intel Xeon).", "Our DFT code, HSE06 single point with band energies (22 atoms, 75 k-points, bands at 4 k-points): 1.8 min on 16 vCPUs (Intel Xeon).", "Our DFT code, r²SCAN single point with band energies (22 atoms, 75 k-points, bands at 4 k-points): 12 s on 4 vCPUs (Intel Xeon).", "Our DFT code, r²SCAN DFPT Γ-point phonons, permittivity and Born charges with their ground state (22 atoms, 75 k-points, further k-points of its own for the field's response): 41 s on 16 vCPUs (AMD EPYC).", "pydefect, finite-size charge corrections, 7 runs: 2 to 4 s each on 4 vCPUs, summing to 21 s.", "Its runs, timed or not, include those on the perfect crystal, and the semilocal search for the defect's structures."]}}